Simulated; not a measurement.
{"formula": "AgTeO2(NO3)", "space_group": "Pbcn", "property": "elastic stiffness", "method": {"name": "r²SCAN, from the stresses under strains of about 1% with the atoms relaxed, at 0 K", "program": "dft", "known_error": "In our tests of r²SCAN on semiconductors and insulators without moments, the bulk modulus was typically 6% from the measured one (167 crystals), and the shear modulus 4%, mostly too high (57)."}, "notes": ["The constants are the independent ones, in Voigt's notation, with x along a and y in the plane of a and b.", "The first three moduli are a polycrystal's, as Hill's means of Reuss's and Voigt's bounds, and they give the sound speeds and the Debye temperature. The hydrostatic bulk modulus is a single crystal's, in the limit of zero pressure. The minimum conductivity is Cahill's estimate of what vibrations alone would carry in the same solid fully disordered, at high temperature, and isn't the crystal's.", "An elastically stable crystal can still have unstable vibrations.", "The values leave out spin–orbit coupling.", "The remaining notes are on the crystal's structure and ground state.", "r²SCAN puts Cu's and Ag's filled d levels too high, so such a compound's gap is typically 0.8 to 1.5 eV too narrow, and can close."], "caution": "Some of these results are doubtful; see the notes after them.", "structure": {"cell": {"a": 5.561, "b": 14.187, "c": 5.316}, "sites": [["Ag", "4c", 0, 0.1168, 0.25], ["N", "4c", 0, 0.7567, 0.25], ["Te", "4c", 0, 0.4381, 0.25], ["O", "4c", 0, 0.846, 0.25], ["O", "8d", 0.144, 0.2864, 0.6113], ["O", "8d", 0.2056, 0.4772, 0.9369]], "relaxed_in": "r²SCAN", "starting_structure": "a measured one from the Crystallography Open Database"}, "values": {"bulk_modulus_GPa": 51.2, "shear_modulus_GPa": 14.9, "young_modulus_GPa": 40.9, "poisson_ratio": 0.37, "elastically_stable": true, "elastic_constants_GPa": {"C11": 69.5, "C12": 38.6, "C13": 42.3, "C22": 54.5, "C23": 35.8, "C33": 133, "C44": 19.3, "C55": 24.1, "C66": 4.1}, "density_g_per_cm3": 5.22, "hydrostatic_bulk_modulus_GPa": 47.9, "bulk_modulus_bounds_GPa": [47.9, 54.5], "shear_modulus_bounds_GPa": [11.0, 18.9], "universal_anisotropy_index": 3.7, "bulk_over_shear_modulus": 3.43, "young_moduli_along_x_y_z_GPa": [39.5, 31.7, 103], "linear_compressibilities_along_x_y_z_per_TPa": [6.04, 12.6, 2.2], "longitudinal_sound_speed_km_per_s": 3.69, "transverse_sound_speed_km_per_s": 1.69, "mean_sound_speed_km_per_s": 1.91, "debye_temperature_K": 241, "minimum_lattice_thermal_conductivity_W_per_m_K": 0.71}, "ground_state": {"method": "r²SCAN", "program": "dft", "energy_above_hull_meV_per_atom": 15, "magnetic_order": "none"}, "notes_on_the_results": {"notes": ["The crystal is so anisotropic that its polycrystal's shear modulus, and what follows from that, is only a rough guide."]}, "run_times": {"this_property": ["r²SCAN relaxation in a fixed cell for the elastic constants, 7 runs (32 atoms, 50 k-points): from 17 s (1 step) to 66 s (8 steps) on 16 vCPUs (AMD EPYC), summing to 5.4 min."]}}